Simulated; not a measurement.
{"formula": "Y8PdGa2", "space_group": "C2/m", "property": "optical response and colour of a metal", "method": {"name": "r²SCAN", "program": "dft", "known_error": "In our tests on 21 metals, its reflectance near 633 nm missed the measured one by 4 percentage points in the median, but by 19 to 28 in copper, TiN and AuAl₂, and in an earlier test by 38 in VN."}, "notes": ["The spectrum is that of independent particles, without local fields or spin–orbit coupling. The free electrons' damping isn't calculated, but taken as 0.1 eV. The transitions between bands are smeared by 0.1 eV, and their lifetimes, which would smooth peaks and dips, are left out.", "A reflectance is a flat surface's at normal incidence, and the colour is that of its mirror reflection in daylight. They and ε are means over polarisations. The film is free-standing and has that mean ε, and the sunlight is AM1.5G. The sphere is far smaller than the wavelength, and a value for a range is a mean over photon energy.", "The lowest plasmon is taken as the first energy at which ε₁ rises through zero with an ε₂ under 2, or under 5 if that zero is sharp. The strongest peak of energy loss can lie far higher. Over 8 eV ε₁ often grazes zero, so the plasmon can be many eV wide, and another zero could have counted. Its energy hasn't been tested against measurement."], "structure": {"cell": {"a": 18.77, "b": 4.921, "c": 6.653, "beta": 102.94}, "sites": [["Y", "4i", 0.0901, 0, 0.4597], ["Y", "4i", 0.1567, 0, 0.9865], ["Y", "4i", 0.2896, 0, 0.67], ["Y", "4i", 0.4736, 0, 0.2167], ["Pd", "2a", 0, 0, 0], ["Ga", "4i", 0.3148, 0, 0.243]], "relaxed_in": "r²SCAN", "starting_structure": "a calculated one from the Alexandria database"}, "values": {"unscreened_plasma_energy_of_free_electrons_eV": 1.77, "least_unscreened_plasma_energy_over_polarisations_eV": 1.63, "polarisation_of_plasmon_and_onset": "in the direction in which the crystal conducts best", "lowest_plasmon_eV": 12.57, "interband_onset_eV": null, "reflectance_percent": {"450 nm": 46, "550 nm": 52, "633 nm": 55, "650 nm": 55}, "permittivity_at_633_nm": {"ε1": -2.7, "ε2": 18}, "interband_ε2": {"0.5 eV": 64, "0.75 eV": 39, "1 eV": 34, "1.25 eV": 28, "1.5 eV": 23, "2 eV": 18, "3 eV": 11, "5 eV": 5.3}, "plasmonic_quality_−ε1/ε2_at_633_nm": 0.15, "colour_CIELAB": {"L*": 78, "a*": 1, "b*": 6, "C*": 6}, "sunlight_absorbed_by_an_opaque_piece_percent": 44, "daylight_through_a_10_nm_film_percent": 30, "width_of_hyperbolic_range_eV": 0.0, "absorption_of_a_small_sphere_in_water_um2_per_um3": {"400 to 700 nm": 20, "700 to 1350 nm": 5.6}, "mean_interband_ε2_from_800_to_2500_nm": 35}, "ground_state": {"method": "r²SCAN", "program": "dft", "energy_above_hull_meV_per_atom": 82, "magnetic_order": "none"}, "notes_on_the_results": {"notes": ["The free electrons' plasma energy is 1.77 eV (1.9 at 4° from c, 1.8 nearly perpendicular to the bc plane and 1.6 along b). The plasmon is given for light polarised in the direction in which the crystal conducts best. That polarisation's ε₁ first rises through zero at 0.68 eV, but with an ε₂ of 39 that is too damped to count as a plasmon. The lowest zero that is sharp, or has little loss, is the plasmon at 12.57 eV.", "For light polarised in the direction in which the crystal conducts best, the ε₂ of the transitions between bands is already over 1 at 0.3 eV, the lowest energy that is looked at, so no onset is given. A clear window, in which it stays under 1 just above the plasmon, is looked for only where the plasmon lies under 5 eV.", "At 633 nm, by axis, ε is −6.3 + 19i at 12° from c, −2.5 + 15i at 25° from a and 0.77 + 21i along b. Depending on the polarisation, the reflectance runs from 52 to 60%, a contrast of 8 points.", "The absorption of a small sphere of it in water has no strong, clear peak between 0.5 and 5 eV, but rises to 90 μm² per μm³ by 5 eV. The sphere's plasmon needs ε₁ near −3.5 and a small ε₂.", "From 0.35 eV to 1.99 eV, ε₁ is negative for one polarisation and positive for another, and that is the widest of several such stretches. But to count as hyperbolic it has to be larger in size than ε₂ in both, and no such range is 0.05 eV wide. Within that stretch it comes nearest at 1.16 eV, where ε is −6.9 + 29i along a and 7.4 + 30i along b."]}, "run_times": {"this_property": ["r²SCAN single point with independent-particle optics (11 atoms, 240 k-points, 120-point k-mesh for the optics, 195 bands, k·p interpolation between the k-points): 57 s on 16 vCPUs (AMD EPYC)."]}}